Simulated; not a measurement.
{"formula": "TiTa4Ir5", "space_group": "P4/mmm", "property": "optical response and colour of a metal", "method": {"name": "r²SCAN", "program": "dft", "known_error": "In our tests on 21 metals, its reflectance near 633 nm missed the measured one by 4 percentage points in the median, but by 19 to 28 in copper, TiN and AuAl₂, and in an earlier test by 38 in VN."}, "notes": ["The spectrum is that of independent particles, without local fields or spin–orbit coupling. The free electrons' damping isn't calculated, but taken as 0.1 eV. The transitions between bands are smeared by 0.1 eV, and their lifetimes, which would smooth peaks and dips, are left out.", "A reflectance is a flat surface's at normal incidence, and the colour is that of its mirror reflection in daylight. They and ε are means over polarisations. The film is free-standing and has that mean ε, and the sunlight is AM1.5G. The sphere is far smaller than the wavelength, and a value for a range is a mean over photon energy.", "The lowest plasmon is taken as the first energy at which ε₁ rises through zero with an ε₂ under 2, or under 5 if that zero is sharp. The strongest peak of energy loss can lie far higher. Over 8 eV ε₁ often grazes zero, so the plasmon can be many eV wide, and another zero could have counted. Its energy hasn't been tested against measurement."], "values": {"unscreened_plasma_energy_of_free_electrons_eV": 6.39, "least_unscreened_plasma_energy_over_polarisations_eV": 5.45, "polarisation_of_plasmon_and_onset": "across c", "lowest_plasmon_eV": 14.55, "interband_onset_eV": null, "reflectance_percent": {"450 nm": 56, "550 nm": 51, "633 nm": 46, "650 nm": 45}, "permittivity_at_633_nm": {"ε1": 14, "ε2": 17}, "interband_ε2": {"0.5 eV": 61, "0.75 eV": 29, "1 eV": 13, "1.25 eV": 7.4, "1.5 eV": 7.4, "2 eV": 17, "3 eV": 27, "5 eV": 15}, "colour_CIELAB": {"L*": 76, "a*": -2, "b*": -5, "C*": 6}, "sunlight_absorbed_by_an_opaque_piece_percent": 41, "daylight_through_a_10_nm_film_percent": 18, "width_of_hyperbolic_range_eV": 0.0, "absorption_of_a_small_sphere_in_water_um2_per_um3": {"400 to 700 nm": 8.0, "700 to 1350 nm": 7.8}, "mean_interband_ε2_from_800_to_2500_nm": 20}, "structure": {"cell": {"a": 2.882, "c": 18.809}, "sites": [["Ti", "1a", 0, 0, 0], ["Ta", "2g", 0, 0, 0.1945], ["Ta", "2g", 0, 0, 0.3981], ["Ir", "1d", 0.5, 0.5, 0.5], ["Ir", "2h", 0.5, 0.5, 0.0901], ["Ir", "2h", 0.5, 0.5, 0.2967]], "relaxed_in": "r²SCAN", "starting_structure": "a calculated one from the Alexandria database"}, "ground_state": {"method": "r²SCAN", "program": "dft", "energy_above_hull_meV_per_atom": 10, "magnetic_order": "none"}, "notes_on_the_results": {"notes": ["The free electrons' plasma energy is 6.39 eV (6.8 across c and 5.5 along c). The plasmon is given for light polarised across c, where the crystal conducts best. That polarisation's ε₁ first rises through zero at 1.42 eV, but with an ε₂ of 8.5 that is too damped to count as a plasmon. The lowest zero that is sharp, or has little loss, is the plasmon at 14.55 eV.", "Up to 8 eV, the mean ε₂ of the transitions between bands has a local peak of 29 at 2.6 eV. For light polarised across c, the ε₂ of the transitions between bands is already over 1 at 0.3 eV, the lowest energy that is looked at, so no onset is given. A clear window, in which it stays under 1 just above the plasmon, is looked for only where the plasmon lies under 5 eV.", "At 633 nm, depending on the polarisation, it reflects 49% across c and 40% along c, a contrast of 8 points by the unrounded values.", "Between 0.5 and 5 eV, a small sphere of it in water absorbs with its most prominent peak at 1.40 eV, where its cross-section for each volume is 16 μm² per μm³ and ε is −1.2 + 8.4i for the polarisation that absorbs most. By 5 eV that cross-section has risen further, to 37. The sphere's plasmon needs ε₁ near −3.5 and a small ε₂.", "From 2.98 eV to 4.94 eV, ε₁ is negative for one polarisation and positive for another, and that is the widest of several such stretches. But to count as hyperbolic it has to be larger in size than ε₂ in both, and no such range is 0.05 eV wide. Within that stretch it comes nearest at 3.27 eV, where ε is −6.2 + 26i across c and 4.5 + 19i along c."]}, "run_times": {"this_property": ["r²SCAN single point with independent-particle optics (10 atoms, 484 k-points, 242-point k-mesh for the optics, 177 bands, k·p interpolation between the k-points): 3.2 min on 4 vCPUs (AMD EPYC)."]}}